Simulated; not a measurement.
{"material": "amorphous SiO₂/largely crystalline HfO₂ with an oxide layer of 50% Tl and 50% Y", "family": "dipole layers between amorphous silica and largely crystalline hafnia", "design": {"dopant": "Y", "codopant": "Tl", "share": 50}, "added_cations_1e14_per_cm2": {"Tl": 3.63, "Y": 3.63}, "method": "Learned potentials made this structure. NEP89 quenched the two films, and PET-MAD relaxed them, and then, with every mass set to 25 u, melted the middle of the stack at 5000 K, held it at 3200 K for 4.5 ps, cooled it to 1400 K in 9 ps and then to 100 K, and relaxed it. r²SCAN at 500 eV (PAW, Γ point, dipole correction) then relaxed it for up to 12 steps, towards 0.12 eV/Å. Atoms tagged 0 stayed where the potentials put them, and those tagged 2 moved as one body. The undoped stacks' and crystalline oxides' values were calculated beforehand in the DFT code, with the same PAW files. A threshold shift is the vacuum step of a blank, which is the same stack with a layer of HfO₂, less this stack's.", "check_against_measurements": "This method missed its check: for six elements, differences between mean shifts were 0.32 V off, where 0.25 was allowed and predicting no change gives 0.44. That supports a large change's direction, and not its size. The other quantities are unchecked. No measured shift was compared for Tl. Measured with Y alone, in other stacks: −0.14 V for 0.1 nm of its oxide, and −0.22 V for 0.7 nm (Zheng et al., IEEE Transactions on Electron Devices, 2022).", "limits": "There is no silicon channel, gate metal or fixed charge, and the layer was put at the interface by hand. The potentials have no explicit long-range electrostatics. PET-MAD's energies favour large dipoles more than r²SCAN's do, so it probably exaggerates differences between layers. The slab's free faces can set its gap. The melt's height is fixed by an assumed volume for each oxide, which the added thickness mostly repeats.", "note": "This is one small glass. Its step scatters from glass to glass by 0.6 to 1.2 V, depending on the layer, so only the mean of many is a prediction. A state's shares are as the DFT code divides it among the atoms, and another division would give other shares.", "zero_of_the_shifts": "The blank only adds HfO₂ to HfO₂, which should shift nothing, yet its vacuum step lies 0.26 ± 0.05 V from that of the stack with no layer, for an unknown cause. So the zero of these shifts is unsure by about that much, and those from the blank were mostly more negative than the measured ones.", "threshold_shift_of_all_cells_V": {"mean": -0.823, "standard_error": 0.08, "cells": 124, "mean_from_the_stack_with_no_layer": -0.56}, "r2SCAN": {"vacuum_step_hafnia_less_silica_eV": -1.536, "slab_gap_eV": 3.525, "highest_filled_state_shares": {"O": 0.57, "Si": 0.02, "Hf": 0.02, "Y": 0.01, "Tl": 0.38}, "lowest_empty_state_shares": {"O": 0.31, "Si": 0.01, "Hf": 0.22, "Y": 0.01, "Tl": 0.45}, "threshold_shift_V": 0.246, "largest_force_left_eV_per_angstrom": 0.106, "dopants": {"Tl": {"effective_coordination_number": 3.8, "oxygen_bond_angstrom": 2.599, "share_of_its_oxygens_on_Si": 0.86, "share_of_its_oxygens_on_Hf": 0.14}, "Y": {"effective_coordination_number": 4.53, "oxygen_bond_angstrom": 2.205, "share_of_its_oxygens_on_Si": 0.67, "share_of_its_oxygens_on_Hf": 0.4}}, "Si_O_Si_bridges": 41, "oxygens_on_one_Si": 14, "O_O_bonds": 0}, "structure_from_the_learned_potentials": {"cell_angstrom": [10.5, 10.5, 29.0], "elements": "O O O Si O Si Si Si Si O O O Si O O Si O O Si O Si O O Si O Si O Si O Si O O O O O Si O O Si O Si O O O O O O Si O O O O O O O Si O Si Si Si Si O Si O O O O O Si O O O O Hf O Hf Hf O O O O O O O O O Hf Hf O O O Hf O Hf O O O O Hf O Hf O O O Hf O Hf Hf O O O O Hf Hf Hf O Hf Hf O Hf O O O Hf Hf Hf O O O Hf O Hf O O O O O O O O Hf O O O Y O O O O Tl O Y Y Y O Tl O O Tl Tl", "tags": "1010011110010111110000110000100011111101010100100001000111101011010101002212212212222111212111222221221121112122122111121111221212211121211112221111111111111111", "positions_angstrom": [[4.756, 5.608, 11.869], [8.64, 5.703, 7.538], [2.138, 9.777, 9.133], [5.654, 4.928, 6.728], [6.681, 10.021, 8.837], [5.346, 0.357, 8.623], [3.558, 4.558, 11.57], [5.9, 5.919, 13.004], [1.558, 4.788, 9.259], [6.353, 4.644, 8.174], [8.553, 8.902, 7.419], [2.622, 4.386, 12.857], [1.719, 0.686, 8.519], [10.205, 9.857, 14.202], [0.52, 9.588, 11.488], [10.317, 0.315, 10.578], [4.782, 0.865, 10.049], [4.501, 2.244, 14.665], [2.967, 1.622, 5.95], [2.766, 3.223, 5.638], [8.082, 9.222, 8.917], [2.188, 3.916, 8.007], [7.93, 7.953, 9.938], [9.553, 3.052, 16.151], [8.873, 7.211, 5.39], [7.969, 4.474, 8.384], [9.904, 9.843, 5.378], [2.728, 4.519, 6.592], [9.647, 6.334, 11.158], [0.227, 0.651, 5.92], [0.451, 7.987, 6.76], [4.494, 1.259, 5.456], [9.349, 3.941, 12.278], [9.233, 10.2, 9.554], [8.303, 4.452, 9.934], [3.374, 8.75, 8.856], [0.908, 1.291, 9.856], [9.433, 0.749, 11.959], [8.563, 2.838, 5.997], [8.223, 3.523, 15.368], [8.208, 5.837, 5.967], [6.307, 1.867, 12.043], [2.876, 1.287, 7.544], [2.358, 1.002, 14.759], [8.455, 3.114, 7.61], [5.592, 3.574, 5.862], [5.396, 7.104, 13.963], [9.53, 8.482, 6.206], [0.432, 0.506, 7.535], [6.58, 5.996, 5.92], [1.726, 0.815, 5.257], [3.925, 8.206, 10.24], [4.114, 5.325, 6.854], [0.811, 6.047, 8.546], [7.326, 1.817, 5.581], [9.848, 9.758, 12.668], [7.18, 6.503, 12.1], [3.88, 0.81, 14.147], [8.374, 7.328, 11.393], [1.43, 6.865, 7.294], [4.835, 1.739, 11.443], [1.761, 5.754, 6.143], [9.591, 4.703, 10.92], [0.387, 4.116, 10.136], [8.563, 4.352, 5.311], [8.768, 8.568, 12.39], [5.712, 1.647, 7.695], [4.408, 9.685, 7.995], [5.797, 2.002, 6.124], [4.558, 9.936, 14.576], [2.737, 7.598, 7.924], [9.898, 2.016, 5.616], [8.27, 3.051, 21.929], [9.744, 10.05, 23.314], [4.16, 6.707, 18.016], [9.745, 3.05, 23.314], [1.906, 8.3, 22.211], [4.342, 8.27, 19.943], [0.539, 4.798, 23.681], [3.019, 6.55, 21.926], [9.619, 4.786, 19.947], [5.74, 6.552, 21.732], [8.598, 1.301, 23.742], [3.347, 4.8, 23.74], [8.268, 6.553, 21.93], [1.507, 10.234, 17.888], [5.616, 2.988, 19.587], [2.958, 8.292, 18.459], [0.539, 8.3, 23.684], [9.753, 3.823, 17.598], [5.739, 10.05, 21.733], [5.47, 10.008, 19.657], [4.031, 10.035, 18.124], [0.322, 6.562, 19.607], [0.493, 3.049, 21.726], [5.787, 1.3, 23.689], [3.021, 3.05, 21.926], [8.599, 8.302, 23.743], [4.493, 3.049, 23.316], [0.42, 2.882, 15.307], [7.156, 1.301, 22.218], [3.346, 1.301, 23.739], [4.41, 4.71, 19.549], [9.293, 9.828, 17.92], [7.158, 4.801, 22.216], [9.348, 1.49, 16.593], [5.486, 6.512, 19.604], [0.167, 10.156, 19.515], [0.49, 10.049, 21.727], [6.877, 4.811, 20.113], [0.491, 6.55, 21.727], [8.6, 4.803, 23.741], [8.188, 8.222, 18.569], [7.154, 8.301, 22.219], [1.908, 4.798, 22.211], [1.61, 1.283, 20.066], [2.946, 4.915, 18.112], [3.023, 1.305, 18.533], [9.633, 1.461, 19.371], [4.49, 10.05, 23.317], [1.644, 8.376, 19.992], [1.841, 3.006, 18.122], [1.649, 4.841, 20.001], [8.226, 4.934, 18.529], [1.907, 1.3, 22.21], [9.744, 6.55, 23.314], [6.873, 8.24, 20.133], [5.788, 4.799, 23.686], [7.094, 3.229, 18.102], [4.491, 6.549, 23.316], [5.742, 3.049, 21.732], [7.877, 1.003, 17.959], [9.402, 6.613, 18.106], [6.701, 1.26, 16.383], [3.346, 8.3, 23.738], [4.344, 1.29, 20.028], [0.538, 1.301, 23.682], [6.874, 1.228, 19.896], [1.675, 6.595, 18.068], [9.643, 8.353, 19.958], [0.349, 3.115, 19.537], [3.018, 10.05, 21.926], [8.267, 10.051, 21.93], [5.786, 8.3, 23.691], [2.479, 3.388, 14.705], [3.439, 4.568, 16.233], [6.308, 4.539, 13.759], [4.152, 3.149, 11.05], [6.91, 6.519, 18.143], [5.588, 9.098, 11.851], [2.729, 5.208, 10.298], [5.849, 3.177, 16.076], [7.743, 3.005, 13.166], [0.561, 0.417, 15.827], [3.85, 0.932, 12.497], [6.788, 9.439, 15.225], [6.784, 9.74, 18.128], [4.476, 2.632, 17.886], [3.579, 7.707, 15.184], [2.304, 7.602, 11.861]]}, "structure_after_r2SCAN": {"cell_angstrom": [10.5, 10.5, 29.0], "elements": "O O O Si O Si Si Si Si O O O Si O O Si O O Si O Si O O Si O Si O Si O Si O O O O O Si O O Si O Si O O O O O O Si O O O O O O O Si O Si Si Si Si O Si O O O O O Si O O O O Hf O Hf Hf O O O O O O O O O Hf Hf O O O Hf O Hf O O O O Hf O Hf O O O Hf O Hf Hf O O O O Hf Hf Hf O Hf Hf O Hf O O O Hf Hf Hf O O O Hf O Hf O O O O O O O O Hf O O O Y O O O O Tl O Y Y Y O Tl O O Tl Tl", "tags": "1010011110010111110000110000100011111101010100100001000111101011010101002212212212222111212111222221221121112122122111121111221212211121211112221111111111111111", "positions_angstrom": [[4.897, 5.573, 11.687], [8.64, 5.703, 7.538], [2.166, 9.782, 9.116], [5.654, 4.928, 6.728], [6.681, 10.021, 8.837], [5.34, 0.334, 8.577], [3.651, 4.572, 11.446], [5.986, 5.844, 12.878], [1.581, 4.8, 9.243], [6.353, 4.644, 8.174], [8.553, 8.902, 7.419], [2.749, 4.473, 12.76], [1.719, 0.686, 8.519], [10.379, 9.704, 14.115], [0.531, 9.533, 11.388], [10.322, 0.301, 10.552], [4.719, 0.817, 9.981], [4.631, 2.232, 14.508], [2.967, 1.622, 5.95], [2.766, 3.223, 5.638], [8.082, 9.222, 8.917], [2.188, 3.916, 8.007], [7.975, 7.93, 9.907], [9.722, 3.142, 15.865], [8.873, 7.211, 5.39], [7.969, 4.474, 8.384], [9.904, 9.843, 5.378], [2.728, 4.519, 6.592], [9.736, 6.317, 11.121], [0.227, 0.651, 5.92], [0.451, 7.987, 6.76], [4.494, 1.259, 5.456], [9.398, 3.894, 12.226], [9.201, 10.235, 9.55], [8.338, 4.451, 9.925], [3.398, 8.757, 8.817], [0.913, 1.288, 9.857], [9.485, 0.704, 11.978], [8.563, 2.838, 5.997], [8.361, 3.637, 15.164], [8.208, 5.837, 5.967], [6.332, 1.828, 11.882], [2.876, 1.287, 7.544], [2.498, 0.994, 14.745], [8.455, 3.114, 7.61], [5.592, 3.574, 5.862], [5.469, 7.02, 13.839], [9.53, 8.482, 6.206], [0.432, 0.506, 7.535], [6.58, 5.996, 5.92], [1.726, 0.815, 5.257], [3.969, 8.225, 10.198], [4.114, 5.325, 6.854], [0.811, 6.047, 8.546], [7.326, 1.817, 5.581], [9.919, 9.683, 12.613], [7.284, 6.434, 12.033], [3.982, 0.796, 14.059], [8.448, 7.289, 11.342], [1.43, 6.865, 7.294], [4.832, 1.724, 11.341], [1.761, 5.754, 6.143], [9.643, 4.688, 10.891], [0.443, 4.096, 10.127], [8.563, 4.352, 5.311], [8.81, 8.524, 12.351], [5.712, 1.647, 7.695], [4.423, 9.665, 7.919], [5.797, 2.002, 6.124], [4.678, 9.916, 14.435], [2.737, 7.598, 7.924], [9.898, 2.016, 5.616], [8.443, 3.107, 21.621], [9.917, 10.106, 23.005], [4.341, 6.776, 17.728], [9.918, 3.106, 23.005], [2.079, 8.356, 21.902], [4.521, 8.337, 19.652], [0.712, 4.854, 23.373], [3.192, 6.606, 21.618], [9.793, 4.843, 19.65], [5.913, 6.608, 21.424], [8.771, 1.357, 23.434], [3.52, 4.856, 23.432], [8.441, 6.609, 21.621], [1.704, 10.237, 17.656], [5.796, 3.047, 19.293], [3.131, 8.359, 18.184], [0.712, 8.356, 23.376], [9.949, 3.873, 17.33], [5.912, 10.106, 21.424], [5.652, 10.066, 19.35], [4.224, 10.093, 17.827], [0.495, 6.616, 19.303], [0.666, 3.105, 21.417], [5.96, 1.355, 23.38], [3.194, 3.106, 21.617], [8.772, 8.358, 23.434], [4.666, 3.105, 23.008], [0.552, 3.006, 14.995], [7.33, 1.357, 21.909], [3.519, 1.357, 23.431], [4.6, 4.775, 19.261], [9.502, 9.894, 17.587], [7.331, 4.857, 21.907], [9.515, 1.576, 16.291], [5.678, 6.583, 19.294], [0.339, 10.211, 19.237], [0.663, 10.105, 21.418], [7.06, 4.874, 19.805], [0.664, 6.606, 21.419], [8.773, 4.858, 23.433], [8.38, 8.284, 18.245], [7.328, 8.357, 21.911], [2.082, 4.854, 21.902], [1.789, 1.346, 19.761], [3.138, 4.979, 17.849], [3.215, 1.355, 18.233], [9.815, 1.513, 19.066], [4.663, 10.105, 23.008], [1.813, 8.417, 19.714], [2.023, 3.054, 17.8], [1.827, 4.885, 19.694], [8.409, 4.99, 18.226], [2.08, 1.356, 21.901], [9.917, 6.606, 23.005], [7.059, 8.298, 19.815], [5.961, 4.855, 23.378], [7.28, 3.266, 17.824], [4.664, 6.604, 23.008], [5.916, 3.105, 21.423], [8.038, 1.08, 17.64], [9.59, 6.665, 17.806], [6.904, 1.334, 16.047], [3.519, 8.356, 23.43], [4.518, 1.346, 19.734], [0.712, 1.357, 23.373], [7.05, 1.282, 19.596], [1.859, 6.649, 17.788], [9.806, 8.414, 19.647], [0.526, 3.169, 19.218], [3.191, 10.106, 21.618], [8.44, 10.107, 21.621], [5.96, 8.356, 23.383], [2.626, 3.403, 14.556], [3.664, 4.646, 15.981], [6.355, 4.448, 13.622], [4.157, 3.132, 10.931], [7.093, 6.576, 17.831], [5.649, 9.075, 11.744], [2.783, 5.252, 10.224], [5.996, 3.281, 15.808], [7.815, 2.884, 13.032], [0.67, 0.351, 15.696], [3.863, 0.931, 12.415], [6.906, 9.413, 15.038], [6.974, 9.807, 17.823], [4.655, 2.699, 17.614], [3.647, 7.619, 14.992], [2.331, 7.56, 11.788]]}, "run_times": ["melt and quench of 2 cells with the learned potential PET-MAD, 64 runs (160 atoms): 2,143 to 5,660 s each on 4 vCPUs (AMD EPYC, Intel Xeon).", "r²SCAN relaxation, 124 runs (160 atoms): 97 to 1,588 s each on 16 vCPUs (AMD EPYC, Intel Xeon).", "HSE06 single point, 4 runs (160 atoms): 531 to 1,010 s each on 16 vCPUs (AMD EPYC, Intel Xeon)."]}